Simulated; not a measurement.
{"step": "CH3N(CH)CHCN(CH3)CH3* → CH3N(CH)CHCN(CH2)CH3* + H*", "face": "Co(0001)", "about": "Part of a network of reactions for the thermal atomic layer deposition of Co on itself. The slab was cut from the crystal at rev-vdW-DF2's lattice (a = 2.478, c = 4.003 Å), and is 6.0 Å thick, with its lowest 50% of atoms held. It's a magnet in rev-vdW-DF2, with up to 1.7 μB on an atom, and the learned potentials that proposed its structures take no spin. In rev-vdW-DF2's tests of this slab with Cl, CO and an adatom, a finer k-mesh than the energies' moved an energy of adsorption by up to 0.02 eV (1.2%), a wider cell (where the site was the same) by 0.01 eV (0.7%), and more held layers by 0.02 eV (0.9%), where the percentages are of those energies' mean size. r²SCAN+rVV10 makes the clean slab a stronger magnet than rev-vdW-DF2 does (1.80 μB an atom against 1.67), and can stand apart on it: counted from CH₄ and H₂, it puts a C atom 0.67 eV higher, against at most 0.13 on the pure metals without spin.", "method": "Plane-wave PAW DFT in our DFT code. rev-vdW-DF2 made the structures and vibrations, from starts that learned potentials proposed, and r²SCAN+rVV10, optB88-vdW and RPBE are single points on those structures. optB88-vdW is close kin to rev-vdW-DF2, so their agreement shows little, and RPBE has no dispersion, so it binds large fragments too weakly. A star marks what is adsorbed. Each fragment is alone in its cell on a clean face, where a film that grows is crowded and rough. Energies are electronic, with no zero-point energy unless they say so. The slab is Co64, with its lowest 32 atoms held, in a cell of 0.85 nm² by 22.5 Å, with a dipole correction. Its k-mesh is 2×2 shifted for structures and 3×3 shifted for energies, which are extrapolated from a Gaussian smearing of 0.2 eV. Each energy had a search for lower electronic states. rev-vdW-DF2's also tested for a magnet, and the other methods have spin only where it found one. Wavenumbers are with the slab held still, so by the reduced mass the stretch of a bond to one of its atoms is too low, by up to about half where that atom is much the lighter. Reactants and products are each at their lowest found, and apart, from runs that aren't among those timed here. Atoms count as bonded within 1.22 times the sum of their covalent radii plus 0.1 Å, and hollows of different stacking aren't told apart.", "search": "The learned potential PET-MAD began 18 scans and 40 guesses with the bonds half made, and refined the lowest, which it also tried at 24 other places. Another learned potential climbed from 32 copies of the lowest tops. DFT tried 2 of the lowest paths, and a lower one may exist. Moves between sites and conformers are taken to be faster than the step. One calculator jumped between all these structures, which is the likely cause of any warning on its trajectory's energy.", "known_errors": ["Against 15 barriers of small molecules on Ru, Rh, Ir and NiAl, derived from measurements (three are those of functionals that match molecular beams, one of them RPBE), the mean absolute error was 0.41 eV (46% of the mean size) in rev-vdW-DF2, 0.50 (55%) in r²SCAN+rVV10, 0.35 (39%) in optB88-vdW and 0.16 (18%) in RPBE. On average rev-vdW-DF2 put the 7 from the gas 0.56 eV (77%) too low, the 5 splittings on the surface 0.29 eV (31%) too low and the 3 recombinations 0.28 eV (22%) too high. In rev-vdW-DF2, 29 differences between them of over 0.2 eV (0.87 on average) were 58% off, and 86% had the right sign. So rev-vdW-DF2 missed our pass mark (0.2 eV and 25%, with differences under 50% off and 85% right in sign). RPBE met it. Trends between faces are barely tested. No measured case had a halogen, a precursor or a large ligand, or was on Mo or a silicide.", "A random 162 steps were searched again on PET-MAD alone, about three times as hard and from another seed. In rev-vdW-DF2 its top was over 0.1 eV lower (about 14% of a typical barrier) in 24, and that much higher in 11. Only 10 of the lower ones were converged saddles that lead to the products, and those were at most 0.5 eV lower.", "As a test of the program alone, VASP made r²SCAN+rVV10 single points on the same structures for 1099 steps of smaller fragments without spin. Its barriers differed from our DFT code's by a mean 0.004 eV (0.6% of their mean size), and by at most 0.03."], "outcome": "The top is a saddle that was converged on DFT's forces, with a negative curvature along its mode. DFT relaxations from its two sides gave the structures before and after it. Those could stop at 0.05 eV/Å, so either may be a shelf and no true minimum.", "top_above_the_reactants_eV": {"rev-vdW-DF2": 0.8, "r²SCAN+rVV10": 0.95, "optB88-vdW": 0.91, "RPBE": 0.99, "range": "0.19 eV, 21% of their mean size (0.15 eV without RPBE)"}, "reaction_energy_eV": {"rev-vdW-DF2": -0.11, "r²SCAN+rVV10": -0.1, "optB88-vdW": 0.03, "RPBE": 0.15, "range": "0.26 eV, of values near zero (0.14 eV without RPBE)", "signs": "differ, but only by RPBE's"}, "rates": {"about": "By transition-state theory, at kT/h over the highest in free energy of the top and the two sides, with no tunnelling, diffusion or count of equivalent paths. Where two fragments meet, a constant is per site, and is to be multiplied by both coverages. The adsorbate's atoms vibrate harmonically on a rigid slab, with imaginary modes and those under 50 cm⁻¹ raised to that, which understates the entropy of what is loosely bound.", "°C": [200, 300, 400], "forward": {"rev-vdW-DF2_zero_point_change_to_the_top_eV": -0.17, "rev-vdW-DF2_prefactor_over_the_top_at_300_°C_per_s": "5.2e+12", "log10_rate_constant_per_s": {"rev-vdW-DF2": [5.9, 7.1, 8.0], "r²SCAN+rVV10": [4.4, 5.9, 6.9], "optB88-vdW": [4.7, 6.2, 7.2], "RPBE": [3.9, 5.5, 6.6], "range": [2.0, 1.6, 1.4], "range_without_RPBE": [1.5, 1.2, 1.1]}}, "backward": {"rev-vdW-DF2_zero_point_change_to_the_top_eV": 0.0, "rev-vdW-DF2_prefactor_over_the_top_at_300_°C_per_s": "7.9e+12", "log10_rate_constant_per_s": {"rev-vdW-DF2": [3.0, 4.8, 6.0], "r²SCAN+rVV10": [1.7, 3.7, 5.1], "optB88-vdW": [3.4, 5.1, 6.3], "RPBE": [3.9, 5.5, 6.6], "range": [2.2, 1.8, 1.5], "range_without_RPBE": [1.7, 1.4, 1.2]}}}, "in_rev-vdW-DF2": {"apart": {"CH3N(CH)CHCN(CH3)CH3*": "C to 3 Co (×2); N to 1 Co (×2); C to 1 Co", "CH3N(CH)CHCN(CH2)CH3*": "C to 3 Co (×3); N to 1 Co (×2); C to 1 Co", "H*": "H to 3 Co"}, "along_the_path": {"before": {"eV_against_the_top_on_the_structures_mesh": -0.79, "parting_C12–H14_Å": 1.1, "bonded": "C to 3 Co (×2); N to 1 Co (×2); C to 1 Co"}, "top": {"eV_against_the_top_on_the_structures_mesh": 0.0, "parting_C12–H14_Å": 1.48, "bonded": "C to 3 Co (×2); N to 1 Co (×2); C to 1 Co (×2); H to 1 Co"}, "after": {"eV_against_the_top_on_the_structures_mesh": -0.71, "parting_C12–H14_Å": 2.64, "bonded": "C to 3 Co (×3); N to 1 Co (×2); C to 1 Co; H to 3 Co"}}, "at_the_top": {"bonds_to_the_slab_Å": {"C1–Co(s)": [1.89, 2.06, 2.1], "N3–Co(s)": [2.04], "C8–Co(s)": [2.03], "C10–Co(s)": [1.9, 2.11, 2.31], "N11–Co(s)": [2.05], "C12–Co(s)": [2.14], "H14–Co(s)": [1.57]}, "own_bonds_Å": {"C1–N3": 1.42, "N3–C4": 1.47, "N3–C8": 1.46, "C8–C10": 1.43, "C10–N11": 1.44, "N11–C12": 1.47, "N11–C16": 1.47}, "bader_charge_e": -1.0, "bader_charges_e": {"C1": -0.07, "N3": -1.01, "C4": 0.3, "C8": 0.16, "C10": -0.0, "N11": -1.0, "C12": 0.14, "C16": 0.31}, "work_function_eV": {"clean": 5.21, "with_it": 3.48}, "d_band_centre_of_the_bonded_atoms_when_clean_eV": -1.39, "moment_of_the_cell_μB": {"clean": 106.89, "with_it": 103.34}, "largest_move_of_a_slab_atom_Å": 0.09, "wavenumbers_cm-1": "1010i 124 127 130 179 190 210 249 259 285 307 312 329 357 416 465 511 519 544 572 593 646 766 773 812 872 959 1000 1050 1063 1090 1093 1138 1152 1175 1199 1230 1254 1336 1381 1384 1408 1421 1429 1434 1436 1707 2730 2864 2899 2912 2963 2981 2993 2999 3026 3030", "structure_Å": "C1 0.00 0.00 1.42; H2 0.85 -0.45 2.00; N3 -1.24 -0.35 2.00; C4 -1.29 -1.30 3.12; H5 -0.52 -2.07 2.97; H6 -1.13 -0.77 4.07; H7 -2.28 -1.78 3.12; C8 -2.30 0.66 1.99; H9 -2.17 1.42 2.78; C10 -3.56 0.21 1.51; N11 -4.82 0.70 2.00; C12 -5.82 -0.37 2.12; H13 -6.81 0.07 2.31; H14 -5.30 -1.42 1.22; H15 -5.57 -1.05 2.96; C16 -4.83 1.66 3.11; H17 -5.85 2.05 3.23; H18 -4.16 2.50 2.87; H19 -4.51 1.17 4.05; Co(s) -1.22 -0.95 0.06; Co(s) 0.03 1.31 0.06; Co(s) 1.24 -0.92 0.00; Co(s) -2.47 1.29 0.07; Co(s) -4.97 1.30 0.04; Co(s) -3.69 -0.95 0.01; Co(s) -6.23 -0.88 0.08"}}, "doubts": ["Some of these results are doubtful; see the notes after them."], "notes_on_the_results": {"doubts": ["CH3N(CH)CHCN(CH2)CH3* changes the cell's moment by -3.3 μB in rev-vdW-DF2, but by -1.0 in r²SCAN+rVV10, so their magnetic states may differ.", "The top changes the cell's moment by -3.5 μB in rev-vdW-DF2, but by -1.3 in r²SCAN+rVV10, so their magnetic states may differ."]}, "run_times": ["a search for a fragment's poses with the learned potential PET-MAD (83 atoms): 832 s on 16 vCPUs (Intel Xeon).", "a search for a step's saddles with the learned potential PET-MAD (83 atoms): 887 s on 16 vCPUs (AMD EPYC).", "rev-vdW-DF2 search for a saddle and its ends in our DFT code, with the learned potential PET-MAD choosing the steps (83 atoms): 1,127 s on 16 vCPUs (AMD EPYC).", "rev-vdW-DF2 relaxation of a slab in our DFT code (64 atoms): 82 s on 16 vCPUs (Intel Xeon).", "rev-vdW-DF2 single point on a slab in our DFT code, with a search for lower electronic states, 3 runs (64 to 83 atoms): 138 to 294 s each on 16 vCPUs (AMD EPYC, Intel Xeon).", "r²SCAN+rVV10 single point on a slab in our DFT code, with a search for lower electronic states, 2 runs (64 to 83 atoms): 241 to 302 s each on 16 vCPUs (AMD EPYC).", "optB88-vdW single point on a slab in our DFT code, with a search for lower electronic states, 2 runs (64 to 83 atoms): 277 to 455 s each on 16 vCPUs (Intel Xeon).", "RPBE single point on a slab in our DFT code, with a search for lower electronic states, 2 runs (64 to 83 atoms): 124 to 216 s each on 16 vCPUs (AMD EPYC, Intel Xeon).", "searches for saddles and their ends with a learned potential, and not DFT (83 atoms): 13 s on one shared H100.", "rev-vdW-DF2 force constants of an adsorbate by finite differences in our DFT code, 4 runs (83 atoms): 454 to 2,419 s each on 16 vCPUs (AMD EPYC, Intel Xeon)."]}